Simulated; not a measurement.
{"material": "amorphous P₂O₅ on SiGe", "family": "amorphous insulators on silicon, germanium and other cubic channels", "design": {"channel": "SiGe", "host": "P", "guest": null, "share": 0.4, "nitrogen": 0}, "what": "one periodic stack of amorphous P₂O₅ and SiGe(001), with two interfaces", "formula": "Ge44O106P36Si44", "method": "A stack is periodic, with two abrupt interfaces on SiGe(001), and has no native oxide, interlayer, hydrogen or fixed charge. The insulator has just enough extra anions to take the electrons of the faces' cut bonds. The channel is an unstrained, ordered cell of eight atoms, and not a random alloy. The insulator was melted and quenched between the faces by the learned potential PET-MAD, with every mass set to 25 u, under restraints that keep the channel whole, its back bonds free of anions, the anions apart and the film unpolarised. Then r²SCAN relaxed it for up to about eight steps at one k-point, with the channel's inner planes held, and lined up the two sides by the potentials at their atoms. The insulator's edges are medians over 6 cells of the glass alone, which PET-MAD quenched and r²SCAN relaxed. They are from PBE0 with 1/ε∞ of exact exchange, in one snapshot of PET-MAD's zero-point and 300 K vibrations. The channel's edges are HSE06's at r²SCAN's lattice, with the valence edge raised as spin–orbit coupling raises r²SCAN's. The code is our DFT code, but for the channel's lattice and spin–orbit shift and the glass's ε∞, which are VASP's.", "check_against_measurements": {"summary": "This method failed its check, against internal photoemission from one group on 12 channels and photoemission from seven groups on silicon. Between channels, a change in the insulator's conduction edge over the channel's valence edge was 0.68 eV off (root mean square), where 0.5 was allowed and predicting no change gives 0.70. A change of insulator was 0.69 eV off for electrons, against 0.64, and 0.87 for holes, against 0.92. Without silica, both were about twice as far off as predicting no change. Against internal photoemission, the conduction edges of insulators other than silica lay 0.5 eV too low on silicon, on average, and 0.5 eV too high on germanium. Barriers for holes were 0.7 eV too high on average, and Al₂O₃'s and HfO₂'s on silicon 0.9 to 2.3 eV too high. Nine of the alloy channels weren't compared, SiGe among them. The channel's gap, which the barrier for electrons subtracts, is unchecked, as are the density, the permittivity and the bonds.", "properties": {}}, "caveats": ["The potential feels no long-range field, and it sets where the ions near the interface end up, and so the interface's dipole. Melting eight pairs again in r²SCAN moved their mean barriers by up to 0.7 eV, and the standard errors leave that out.", "A stack has a gap if r²SCAN gives it over 0.3 eV at its one k-point. The others are averaged in, and the mean is unsound if they are the majority.", "By our own rule, a cell is partly crystallised if its cations' strongest Bragg peak is over half a perfect crystal's. Glassy ones have 0.15 to 0.4 of it, and some lie between.", "The hybrid's gaps of these glasses can miss those of real films by about 2 eV either way. Silica's is 9.9 eV against a measured 8.9 (Afanas'ev and Stesmans, 2000)."], "this_stack": {"electron_barrier_ev": 1.189, "hole_barrier_ev": 6.838, "r2scan_gap_at_one_k_point_ev": 0.438}, "mean_of_all_stacks": {"electron_barrier_ev": 3.925, "hole_barrier_ev": 4.102, "percent_with_a_gap": 50.0}, "partly_crystallised": false, "strongest_bragg_peak_of_the_cations": 0.247, "mean_atom_of_the_channel_faces": {"bonds_to_insulator_anions": 2.375, "bonds_to_insulator_cations": 0.062, "bonds_along_the_face": 0.0, "share_with_under_four_bonds": 0.0}, "largest_force_left_ev_angstrom": 0.139, "quench_ps": 13.8, "structure_from_learned_potential": {"lattice_angstrom": [[11.106, 0.0, 0.0], [0.0, 11.106, 0.0], [0.0, 0.0, 36.371]], "sites_fractional": [["Si", 0.9818, 0.962, 0.3828], ["Ge", 0.2582, 0.222, 0.3885], ["Si", 0.09, 0.5122, 0.401], ["Ge", 0.2282, 0.7656, 0.3815], ["Si", 0.5509, 0.9728, 0.3846], ["Ge", 0.7022, 0.2337, 0.3845], ["Si", 0.5068, 0.5048, 0.3718], ["Ge", 0.7765, 0.7447, 0.3778], ["Si", 0.13, 0.3751, 0.3516], ["Ge", 0.3731, 0.1164, 0.342], ["Si", 0.1117, 0.8775, 0.3387], ["Ge", 0.3732, 0.6405, 0.344], ["Si", 0.628, 0.3767, 0.338], ["Ge", 0.8847, 0.1282, 0.3509], ["Si", 0.6383, 0.8561, 0.3398], ["Ge", 0.9074, 0.5931, 0.3479], ["Si", 0.005, 0.2549, 0.3099], ["Ge", 0.2424, 0.9991, 0.3035], ["Si", 0.9961, 0.7408, 0.3052], ["Ge", 0.2469, 0.5001, 0.308], ["Si", 0.5019, 0.2463, 0.3045], ["Ge", 0.7541, 0.0051, 0.3069], ["Si", 0.5019, 0.75, 0.3041], ["Ge", 0.7581, 0.5068, 0.3053], ["Si", 0.1223, 0.125, 0.2672], ["Ge", 0.3778, 0.375, 0.2672], ["Si", 0.1223, 0.625, 0.2672], ["Ge", 0.3778, 0.875, 0.2672], ["Si", 0.6223, 0.125, 0.2672], ["Ge", 0.8778, 0.375, 0.2672], ["Si", 0.6223, 0.625, 0.2672], ["Ge", 0.8778, 0.875, 0.2672], ["Si", 0.0027, 0.0, 0.229], ["Ge", 0.2472, 0.25, 0.229], ["Si", 0.0027, 0.5, 0.229], ["Ge", 0.2472, 0.75, 0.229], ["Si", 0.5027, 0.0, 0.229], ["Ge", 0.7472, 0.25, 0.229], ["Si", 0.5027, 0.5, 0.229], ["Ge", 0.7472, 0.75, 0.229], ["Si", 0.1223, 0.375, 0.1908], ["Ge", 0.3778, 0.125, 0.1908], ["Si", 0.1223, 0.875, 0.1908], ["Ge", 0.3778, 0.625, 0.1908], ["Si", 0.6223, 0.375, 0.1908], ["Ge", 0.8778, 0.125, 0.1908], ["Si", 0.6223, 0.875, 0.1908], ["Ge", 0.8778, 0.625, 0.1908], ["Si", 0.0027, 0.25, 0.1527], ["Ge", 0.2472, 0.0, 0.1527], ["Si", 0.0027, 0.75, 0.1527], ["Ge", 0.2472, 0.5, 0.1527], ["Si", 0.5027, 0.25, 0.1527], ["Ge", 0.7472, 0.0, 0.1527], ["Si", 0.5027, 0.75, 0.1527], ["Ge", 0.7472, 0.5, 0.1527], ["Si", 0.1223, 0.125, 0.1145], ["Ge", 0.3778, 0.375, 0.1145], ["Si", 0.1223, 0.625, 0.1145], ["Ge", 0.3778, 0.875, 0.1145], ["Si", 0.6223, 0.125, 0.1145], ["Ge", 0.8778, 0.375, 0.1145], ["Si", 0.6223, 0.625, 0.1145], ["Ge", 0.8778, 0.875, 0.1145], ["Si", 0.0033, 0.0006, 0.0768], ["Ge", 0.2512, 0.249, 0.0752], ["Si", 0.999, 0.5064, 0.0775], ["Ge", 0.2445, 0.7532, 0.0721], ["Si", 0.497, 0.0059, 0.0769], ["Ge", 0.7479, 0.2519, 0.077], ["Si", 0.5003, 0.4999, 0.0734], ["Ge", 0.741, 0.7546, 0.0775], ["Si", 0.1086, 0.3708, 0.0414], ["Ge", 0.4074, 0.1513, 0.0353], ["Si", 0.1116, 0.8807, 0.0337], ["Ge", 0.3815, 0.6309, 0.0314], ["Si", 0.6301, 0.3728, 0.0361], ["Ge", 0.8772, 0.1256, 0.0407], ["Si", 0.5911, 0.8588, 0.0418], ["Ge", 0.9023, 0.6593, 0.0422], ["Si", 0.0146, 0.2252, 0.9998], ["Ge", 0.2451, 0.0345, 0.0021], ["Si", 0.9638, 0.8342, 0.9862], ["Ge", 0.2335, 0.4921, 0.001], ["Si", 0.6181, 0.2436, 0.9828], ["Ge", 0.7293, 0.9906, 0.014], ["Si", 0.5194, 0.6497, 0.9786], ["Ge", 0.7536, 0.5385, 0.0107], ["O", 0.601, 0.984, 0.7665], ["P", 0.4922, 0.4481, 0.6915], ["O", 0.788, 0.4913, 0.9615], ["O", 0.4762, 0.8883, 0.8883], ["P", 0.5614, 0.5754, 0.5587], ["O", 0.8276, 0.8825, 0.9898], ["P", 0.9131, 0.4847, 0.8882], ["O", 0.2038, 0.5276, 0.8718], ["O", 0.5304, 0.3385, 0.7095], ["P", 0.3941, 0.3456, 0.629], ["O", 0.8042, 0.5385, 0.8744], ["P", 0.3433, 0.6054, 0.7423], ["O", 0.1863, 0.087, 0.4035], ["O", 0.0809, 0.4431, 0.6276], ["O", 0.7231, 0.7545, 0.426], ["O", 0.3675, 0.6319, 0.4378], ["P", 0.1978, 0.4949, 0.5224], ["O", 0.5483, 0.0827, 0.7036], ["O", 0.9458, 0.3459, 0.978], ["P", 0.2898, 0.6354, 0.8638], ["O", 0.6019, 0.5897, 0.8109], ["P", 0.9432, 0.0554, 0.8689], ["O", 0.9824, 0.7002, 0.967], ["O", 0.678, 0.8405, 0.862], ["O", 0.5678, 0.5605, 0.4109], ["P", 0.4039, 0.0854, 0.6101], ["P", 0.1751, 0.9821, 0.4336], ["P", 0.5475, 0.8743, 0.8523], ["O", 0.635, 0.1009, 0.9884], ["O", 0.1814, 0.3991, 0.8165], ["O", 0.5469, 0.9987, 0.833], ["O", 0.1409, 0.1562, 0.0094], ["O", 0.3974, 0.2141, 0.6397], ["O", 0.5236, 0.0874, 0.5944], ["O", 0.9863, 0.0037, 0.7713], ["P", 0.6363, 0.4685, 0.6243], ["O", 0.5948, 0.2845, 0.4254], ["O", 0.7001, 0.8957, 0.7101], ["O", 0.2033, 0.0135, 0.4712], ["O", 0.584, 0.5149, 0.6652], ["O", 0.8234, 0.8703, 0.7999], ["P", 0.948, 0.9069, 0.8016], ["O", 0.3993, 0.0403, 0.7828], ["O", 0.0501, 0.0463, 0.8973], ["O", 0.7449, 0.2691, 0.9571], ["O", 0.4236, 0.6763, 0.7723], ["O", 0.2811, 0.0689, 0.598], ["P", 0.4288, 0.4028, 0.9454], ["O", 0.4215, 0.7837, 0.5031], ["O", 0.8274, 0.7705, 0.9112], ["O", 0.255, 0.1961, 0.7588], ["O", 0.4483, 0.9655, 0.9535], ["P", 0.5192, 0.883, 0.9318], ["O", 0.4193, 0.583, 0.5622], ["O", 0.657, 0.9245, 0.9253], ["O", 0.9955, 0.5462, 0.9178], ["O", 0.2107, 0.7271, 0.8389], ["O", 0.0928, 0.5102, 0.4941], ["P", 0.6849, 0.8742, 0.4452], ["P", 0.0741, 0.4158, 0.4597], ["O", 0.0502, 0.2945, 0.4723], ["P", 0.5439, 0.7409, 0.5005], ["O", 0.223, 0.1098, 0.8239], ["P", 0.172, 0.463, 0.6003], ["O", 0.4633, 0.4299, 0.4569], ["O", 0.0764, 0.408, 0.7541], ["O", 0.1833, 0.4412, 0.4327], ["O", 0.827, 0.9916, 0.888], ["P", 0.5323, 0.0702, 0.7945], ["O", 0.991, 0.9602, 0.84], ["O", 0.0544, 0.811, 0.7958], ["O", 0.7698, 0.9727, 0.4488], ["O", 0.0671, 0.8729, 0.7172], ["O", 0.6004, 0.6973, 0.5392], ["O", 0.1761, 0.2986, 0.8807], ["O", 0.6026, 0.5913, 0.6009], ["O", 0.2375, 0.5903, 0.6012], ["O", 0.5029, 0.5171, 0.9597], ["O", 0.1317, 0.4454, 0.5591], ["O", 0.9115, 0.1728, 0.8552], ["O", 0.359, 0.6872, 0.8933], ["O", 0.5623, 0.6192, 0.4767], ["O", 0.6521, 0.6538, 0.9955], ["P", 0.0688, 0.0404, 0.9405], ["O", 0.999, 0.147, 0.9564], ["P", 0.2162, 0.18, 0.7165], ["O", 0.2911, 0.4934, 0.7649], ["O", 0.0963, 0.1035, 0.7196], ["P", 0.4797, 0.5689, 0.4451], ["O", 0.1293, 0.7329, 0.9137], ["O", 0.4616, 0.902, 0.7138], ["O", 0.3793, 0.5828, 0.8324], ["O", 0.3988, 0.4114, 0.9066], ["O", 0.3241, 0.3875, 0.9739], ["O", 0.1255, 0.6517, 0.398], ["O", 0.3654, 0.2343, 0.4309], ["P", 0.0746, 0.6461, 0.9387], ["O", 0.4235, 0.3934, 0.3906], ["P", 0.0817, 0.6982, 0.8213], ["O", 0.301, 0.4241, 0.5115], ["O", 0.1128, 0.6006, 0.7911], ["P", 0.3041, 0.6663, 0.5691], ["O", 0.6092, 0.1046, 0.381], ["O", 0.8696, 0.8733, 0.3811], ["O", 0.3216, 0.79, 0.579], ["O", 0.8824, 0.3626, 0.9116], ["O", 0.1615, 0.568, 0.9618], ["O", 0.0097, 0.9217, 0.9511], ["O", 0.606, 0.4655, 0.5424], ["P", 0.1549, 0.4695, 0.7793], ["O", 0.6436, 0.8265, 0.4856], ["O", 0.4205, 0.9911, 0.6495], ["O", 0.4476, 0.5524, 0.7174], ["O", 0.2567, 0.6819, 0.7243], ["O", 0.2018, 0.0377, 0.9497], ["O", 0.3126, 0.076, 0.7046], ["O", 0.5137, 0.2916, 0.9545], ["P", 0.4846, 0.6445, 0.8104], ["P", 0.7593, 0.8725, 0.8988], ["P", 0.2639, 0.0857, 0.7871], ["P", 0.5959, 0.9582, 0.7235], ["O", 0.5614, 0.9118, 0.4261], ["O", 0.5698, 0.1936, 0.7974], ["O", 0.5241, 0.7503, 0.9434], ["O", 0.2138, 0.2851, 0.6938], ["O", 0.0053, 0.4345, 0.858], ["O", 0.2886, 0.3719, 0.6029], ["O", 0.9858, 0.6735, 0.847], ["O", 0.3792, 0.4292, 0.6636], ["O", 0.9816, 0.4843, 0.4333], ["O", 0.486, 0.7846, 0.8267], ["O", 0.4128, 0.9892, 0.3718], ["O", 0.2057, 0.9768, 0.7649], ["O", 0.0379, 0.9505, 0.4244], ["O", 0.223, 0.632, 0.5344], ["P", 0.4276, 0.0177, 0.6895], ["P", 0.0847, 0.9763, 0.7402], ["P", 0.8389, 0.3681, 0.9523], ["O", 0.5157, 0.3831, 0.6116], ["P", 0.1447, 0.4021, 0.859], ["P", 0.4653, 0.3268, 0.4268], ["O", 0.2478, 0.8678, 0.4196]]}, "structure_after_r2scan": {"lattice_angstrom": [[11.106, 0.0, 0.0], [0.0, 11.106, 0.0], [0.0, 0.0, 36.371]], "sites_fractional": [["Si", 0.9788, 0.9619, 0.3814], ["Ge", 0.2558, 0.2192, 0.387], ["Si", 0.0639, 0.515, 0.3945], ["Ge", 0.2249, 0.7614, 0.3806], ["Si", 0.5482, 0.9743, 0.3827], ["Ge", 0.7009, 0.234, 0.3828], ["Si", 0.5027, 0.5045, 0.3709], ["Ge", 0.7732, 0.7489, 0.3764], ["Si", 0.1299, 0.3726, 0.3503], ["Ge", 0.3713, 0.1183, 0.3412], ["Si", 0.111, 0.8764, 0.3384], ["Ge", 0.372, 0.6426, 0.3438], ["Si", 0.6284, 0.3785, 0.3377], ["Ge", 0.8854, 0.1294, 0.3508], ["Si", 0.6363, 0.8574, 0.3388], ["Ge", 0.903, 0.5985, 0.3482], ["Si", 0.0042, 0.2542, 0.3091], ["Ge", 0.2417, 0.9983, 0.3031], ["Si", 0.9949, 0.7414, 0.3048], ["Ge", 0.2469, 0.4994, 0.3077], ["Si", 0.5016, 0.2466, 0.3043], ["Ge", 0.7541, 0.0063, 0.3068], ["Si", 0.501, 0.7502, 0.3036], ["Ge", 0.7588, 0.507, 0.3048], ["Si", 0.1223, 0.125, 0.2672], ["Ge", 0.3778, 0.375, 0.2672], ["Si", 0.1223, 0.625, 0.2672], ["Ge", 0.3778, 0.875, 0.2672], ["Si", 0.6223, 0.125, 0.2672], ["Ge", 0.8778, 0.375, 0.2672], ["Si", 0.6223, 0.625, 0.2672], ["Ge", 0.8778, 0.875, 0.2672], ["Si", 0.0027, 0.0, 0.229], ["Ge", 0.2472, 0.25, 0.229], ["Si", 0.0027, 0.5, 0.229], ["Ge", 0.2472, 0.75, 0.229], ["Si", 0.5027, 0.0, 0.229], ["Ge", 0.7472, 0.25, 0.229], ["Si", 0.5027, 0.5, 0.229], ["Ge", 0.7472, 0.75, 0.229], ["Si", 0.1223, 0.375, 0.1908], ["Ge", 0.3778, 0.125, 0.1908], ["Si", 0.1223, 0.875, 0.1908], ["Ge", 0.3778, 0.625, 0.1908], ["Si", 0.6223, 0.375, 0.1908], ["Ge", 0.8778, 0.125, 0.1908], ["Si", 0.6223, 0.875, 0.1908], ["Ge", 0.8778, 0.625, 0.1908], ["Si", 0.0027, 0.25, 0.1527], ["Ge", 0.2472, 0.0, 0.1527], ["Si", 0.0027, 0.75, 0.1527], ["Ge", 0.2472, 0.5, 0.1527], ["Si", 0.5027, 0.25, 0.1527], ["Ge", 0.7472, 0.0, 0.1527], ["Si", 0.5027, 0.75, 0.1527], ["Ge", 0.7472, 0.5, 0.1527], ["Si", 0.1223, 0.125, 0.1145], ["Ge", 0.3778, 0.375, 0.1145], ["Si", 0.1223, 0.625, 0.1145], ["Ge", 0.3778, 0.875, 0.1145], ["Si", 0.6223, 0.125, 0.1145], ["Ge", 0.8778, 0.375, 0.1145], ["Si", 0.6223, 0.625, 0.1145], ["Ge", 0.8778, 0.875, 0.1145], ["Si", 0.0048, 0.9986, 0.0775], ["Ge", 0.2516, 0.2474, 0.0753], ["Si", 0.9987, 0.5082, 0.0774], ["Ge", 0.2452, 0.7526, 0.0725], ["Si", 0.4995, 0.0036, 0.0765], ["Ge", 0.7499, 0.249, 0.0777], ["Si", 0.4999, 0.4962, 0.0738], ["Ge", 0.7388, 0.755, 0.0777], ["Si", 0.0999, 0.3632, 0.0423], ["Ge", 0.4121, 0.151, 0.0349], ["Si", 0.1165, 0.8829, 0.0345], ["Ge", 0.3736, 0.6196, 0.0323], ["Si", 0.6294, 0.3667, 0.0371], ["Ge", 0.8741, 0.1171, 0.0411], ["Si", 0.5856, 0.8506, 0.0408], ["Ge", 0.8952, 0.657, 0.0413], ["Si", 0.0126, 0.2128, 0.0015], ["Ge", 0.2445, 0.0398, 0.0047], ["Si", 0.9662, 0.8079, 0.992], ["Ge", 0.2318, 0.4738, 0.0025], ["Si", 0.6087, 0.228, 0.9873], ["Ge", 0.7309, 0.9764, 0.0153], ["Si", 0.512, 0.6322, 0.9822], ["Ge", 0.7512, 0.5292, 0.0122], ["O", 0.6042, 0.9426, 0.7653], ["P", 0.4513, 0.4568, 0.6886], ["O", 0.794, 0.4743, 0.9641], ["O", 0.4843, 0.8593, 0.8886], ["P", 0.5376, 0.5887, 0.5577], ["O", 0.8349, 0.8747, 0.9894], ["P", 0.8997, 0.4664, 0.8911], ["O", 0.1961, 0.4938, 0.8751], ["O", 0.5024, 0.3451, 0.7019], ["P", 0.3572, 0.3618, 0.6251], ["O", 0.7972, 0.5245, 0.8746], ["P", 0.3151, 0.6005, 0.7483], ["O", 0.1832, 0.0848, 0.4026], ["O", 0.0642, 0.469, 0.6239], ["O", 0.719, 0.7569, 0.4253], ["O", 0.3569, 0.627, 0.4374], ["P", 0.1693, 0.5156, 0.5157], ["O", 0.5633, 0.0878, 0.7108], ["O", 0.9572, 0.3226, 0.9732], ["P", 0.2738, 0.6068, 0.8669], ["O", 0.5785, 0.5243, 0.8072], ["P", 0.9378, 0.0228, 0.8745], ["O", 0.0023, 0.676, 0.9698], ["O", 0.6891, 0.788, 0.869], ["O", 0.5603, 0.561, 0.4107], ["P", 0.3536, 0.0938, 0.6125], ["P", 0.1724, 0.9791, 0.4323], ["P", 0.5634, 0.8245, 0.8564], ["O", 0.6321, 0.0849, 0.9893], ["O", 0.1633, 0.3798, 0.8178], ["O", 0.5802, 0.9403, 0.8322], ["O", 0.1535, 0.1742, 0.0025], ["O", 0.3447, 0.231, 0.6353], ["O", 0.4365, 0.1088, 0.5822], ["O", 0.9986, 0.9906, 0.7754], ["P", 0.5977, 0.4901, 0.6242], ["O", 0.5921, 0.2856, 0.4248], ["O", 0.7305, 0.914, 0.7078], ["O", 0.1982, 0.0118, 0.47], ["O", 0.5355, 0.5377, 0.6639], ["O", 0.8223, 0.8658, 0.7997], ["P", 0.9488, 0.8923, 0.8044], ["O", 0.4053, 0.9665, 0.7907], ["O", 0.0463, 0.0226, 0.9009], ["O", 0.7438, 0.2527, 0.9627], ["O", 0.4102, 0.6497, 0.7772], ["O", 0.2401, 0.0356, 0.6207], ["P", 0.4264, 0.3859, 0.9478], ["O", 0.4098, 0.7899, 0.4996], ["O", 0.8259, 0.7278, 0.9218], ["O", 0.288, 0.1473, 0.7688], ["O", 0.4474, 0.9609, 0.9503], ["P", 0.5155, 0.8636, 0.9346], ["O", 0.3954, 0.595, 0.5553], ["O", 0.6577, 0.8905, 0.9295], ["O", 0.9868, 0.5223, 0.9198], ["O", 0.197, 0.6841, 0.8365], ["O", 0.0652, 0.5327, 0.4883], ["P", 0.6819, 0.8771, 0.444], ["P", 0.035, 0.4279, 0.4555], ["O", 0.9928, 0.3196, 0.4736], ["P", 0.532, 0.7463, 0.4977], ["O", 0.2259, 0.0428, 0.8293], ["P", 0.1471, 0.4903, 0.5942], ["O", 0.4585, 0.4283, 0.4565], ["O", 0.0572, 0.3772, 0.7556], ["O", 0.1473, 0.4319, 0.43], ["O", 0.8331, 0.9427, 0.8929], ["P", 0.5383, 0.0147, 0.7976], ["O", 0.9921, 0.9356, 0.843], ["O", 0.0462, 0.7882, 0.7965], ["O", 0.7675, 0.9738, 0.4497], ["O", 0.0553, 0.8748, 0.7155], ["O", 0.584, 0.7056, 0.5382], ["O", 0.16, 0.2642, 0.8787], ["O", 0.5577, 0.6106, 0.6013], ["O", 0.2158, 0.6147, 0.5946], ["O", 0.4971, 0.5032, 0.9605], ["O", 0.1019, 0.4723, 0.5541], ["O", 0.8902, 0.1336, 0.8597], ["O", 0.3501, 0.6707, 0.8922], ["O", 0.5506, 0.6207, 0.4764], ["O", 0.651, 0.6402, 0.9932], ["P", 0.0666, 0.0095, 0.9453], ["O", 0.9863, 0.1052, 0.9621], ["P", 0.2434, 0.1616, 0.7274], ["O", 0.2593, 0.4855, 0.7673], ["O", 0.1183, 0.095, 0.7269], ["P", 0.4706, 0.5664, 0.4442], ["O", 0.1254, 0.6962, 0.9091], ["O", 0.4915, 0.899, 0.705], ["O", 0.3676, 0.5468, 0.8362], ["O", 0.3911, 0.3932, 0.9092], ["O", 0.326, 0.3672, 0.9771], ["O", 0.1247, 0.6468, 0.3975], ["O", 0.362, 0.2337, 0.43], ["P", 0.0784, 0.6197, 0.939], ["O", 0.4202, 0.393, 0.3899], ["P", 0.0614, 0.6748, 0.823], ["O", 0.2707, 0.439, 0.5074], ["O", 0.0651, 0.5697, 0.7933], ["P", 0.2847, 0.6855, 0.5614], ["O", 0.6057, 0.1066, 0.3796], ["O", 0.8615, 0.8799, 0.3816], ["O", 0.3091, 0.8077, 0.5719], ["O", 0.8629, 0.345, 0.912], ["O", 0.1715, 0.5386, 0.9577], ["O", 0.0204, 0.8834, 0.9524], ["O", 0.5887, 0.4742, 0.5469], ["P", 0.1263, 0.4469, 0.7815], ["O", 0.6351, 0.8283, 0.4843], ["O", 0.4549, 0.0391, 0.6492], ["O", 0.4011, 0.5491, 0.7172], ["O", 0.2323, 0.6917, 0.7357], ["O", 0.2006, 0.019, 0.9515], ["O", 0.3295, 0.0617, 0.707], ["O", 0.5161, 0.2785, 0.9551], ["P", 0.4742, 0.5978, 0.8136], ["P", 0.7634, 0.8297, 0.9073], ["P", 0.2757, 0.0267, 0.7932], ["P", 0.6179, 0.9549, 0.7225], ["O", 0.5598, 0.9165, 0.4248], ["O", 0.5562, 0.1425, 0.7992], ["O", 0.5026, 0.7339, 0.9466], ["O", 0.2495, 0.2801, 0.712], ["O", 0.9932, 0.4156, 0.8599], ["O", 0.2639, 0.3968, 0.5961], ["O", 0.9667, 0.6689, 0.8499], ["O", 0.3371, 0.4396, 0.6607], ["O", 0.9517, 0.4986, 0.4275], ["O", 0.505, 0.7314, 0.8311], ["O", 0.4101, 0.9891, 0.3703], ["O", 0.212, 0.9374, 0.7651], ["O", 0.0355, 0.9475, 0.423], ["O", 0.2014, 0.6527, 0.5276], ["P", 0.4516, 0.0282, 0.6897], ["P", 0.0891, 0.9621, 0.7427], ["P", 0.8361, 0.3486, 0.9549], ["O", 0.4856, 0.392, 0.612], ["P", 0.1286, 0.3754, 0.861], ["P", 0.4624, 0.3253, 0.4258], ["O", 0.2459, 0.8652, 0.4188]]}, "definitions": "The barrier for holes is the channel's valence edge less the insulator's, and that for electrons is the insulator's conduction edge less the channel's. By our own rule, the glass's valence edge passes over one filled level for every 20 anions, which in oxides usually puts it 0.2 to 0.7 eV under the highest, and with nitrogen can put it further. Its conduction edge passes over up to as many empty levels that are spread over fewer than ten atoms.", "run_times": ["r²SCAN and HSE06 on the channel's crystal in our DFT code (8 atoms): 40 s on 16 vCPUs (AMD EPYC).", "melt, quench and vibrations of the glass with PET-MAD, 6 runs (112 atoms): 2,227 to 4,585 s each on 4 vCPUs (AMD EPYC).", "r²SCAN relaxation of the glass in our DFT code, 6 runs (112 atoms): 419 to 1,302 s each on 16 vCPUs (AMD EPYC, Intel Xeon).", "levels of the glass in our DFT code, once with HSE06 and twice with dielectric-dependent PBE0, 6 runs (112 atoms): 231 to 445 s each on 16 vCPUs (AMD EPYC, Intel Xeon).", "melt and quench of the insulator on the channel with PET-MAD, 10 runs (230 atoms): 1,187 to 2,757 s each on 16 vCPUs (AMD EPYC).", "r²SCAN relaxation of the stack in our DFT code, 10 runs (230 atoms): 268 to 618 s each on 16 vCPUs (AMD EPYC, Intel Xeon)."]}